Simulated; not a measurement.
{"formula": "Ba3Au2", "space_group": "R-3", "property": "plasma frequency and Fermi velocity", "method": {"name": "r²SCAN", "program": "The DFT code and BoltzTraP2 26.3.1", "known_error": "In our tests on 28 metals, its plasma frequencies missed the measured ones by 13% in the median and were mostly too high, most of all in the magnets Fe and FeSn, at 1.7 and 2.6 times the measured."}, "notes": ["BoltzTraP2 interpolated the bands from 1551 irreducible k-points. The sums over the Fermi surface are at 300 K, without spin–orbit coupling. The plasma frequency is Drude's, unscreened. All electrons are taken to have one mean free path λ, which isn't calculated. Correlations that make electrons heavier are left out.", "These are the figures of the magnetic order that is given, and can change much with that order."], "caution": "The crystal's structure or ground state is in some doubt; see the notes after the results.", "structure": {"cell": {"a": 10.064, "c": 19.551}, "sites": [["Ba", "3a", 0, 0, 0], ["Ba", "6c", 0, 0, 0.1972], ["Ba", "18f", 0.0059, 0.2634, 0.5918], ["Au", "18f", 0.0217, 0.6168, 0.5715]], "relaxed_in": "r²SCAN", "starting_structure": "a calculated one from the Materials Project"}, "values": {"plasma_frequency_eV": 1.65, "rms_fermi_velocity_1e5_m_per_s": 2.25, "resistivity_times_mean_free_path_1e-16_ohm_m2": 43.6, "lowest_plasma_frequency_eV": 1.64, "highest_plasma_frequency_eV": 1.66, "resistivity_times_mean_free_path_along_best_axis_1e-16_ohm_m2": 42.5, "resistivity_times_mean_free_path_along_worst_axis_1e-16_ohm_m2": 44.1, "spin_polarisation_of_current_percent": 6}, "ground_state": {"method": "r²SCAN", "program": "dft", "energy_above_hull_meV_per_atom": 0, "magnetic_order": "ferromagnetic", "kind_of_order_is_decided_in_this_method": false}, "notes_on_the_results": {"notes": ["The plasma frequency is 1.66 eV in the ab plane and 1.64 along c, with a root mean square of 1.65.", "The resistivity times λ is 44.1 × 10⁻¹⁶ Ω m² in the ab plane and 42.5 along c, with a harmonic mean of 43.6.", "The mean plasma frequency is 1.21 eV for the majority spin and 1.13 eV for the minority spin, which add in squares. In these sums the two spins have 0.45 and 0.33 states per eV and atom, with root-mean-square velocities of 2.16 and 2.36 × 10⁵ m/s. With one relaxation time, the current's spin polarisation is 6%, in favour of the majority spin.", "The remaining notes are on the crystal's structure and ground state.", "The magnetic order is undecided, since the lowest states are too close to rank with confidence. DFT often gives a metal weak moments that the real one lacks, so this one's may not be real.", "The moments vanish in a run with spin–orbit coupling, so the magnetic order that is given may exist only without it."]}, "run_times": {"this_property": ["r²SCAN single point with band energies, 13 runs (15 atoms, 162 k-points, spin-polarised): from 51 s (bands at 30 k-points) to 3.0 min (bands at 320 k-points) on 16 vCPUs (AMD EPYC), summing to 28 min.", "BoltzTraP2, band interpolation and Boltzmann transport, 5 runs (15 atoms): from 4 s (19 bands, 30 irreducible k-points) to 14 s (20 bands, 1,551 irreducible k-points) on 4 vCPUs, summing to 32 s.", "Together these used 7.5 vCPU-hours."]}}